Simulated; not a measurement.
{"formula": "Ba3SrCa2Te6", "space_group": "C2/m", "property": "refractive index and optical absorption", "method": {"name": "r²SCAN+rVV10 by independent particles, moved to HSE06's gap, without excitons, local fields, phonons or spin–orbit coupling", "program": "dft", "known_error": "In our tests on 54 crystals with direct gaps over 1.2 eV, it missed the refractive index measured below the gap by 3% on average, while Abbe numbers were about a quarter too high, and absorption near the edge was often only half the measured."}, "notes": ["If p, d or f levels of Te form a band edge, spin–orbit coupling mixes them, which can brighten a weak or forbidden transition, though not one that parity forbids.", "The onsets share the error of HSE06's gap. In our tests on 150 semiconductors to which it gave 1 to 4 eV, HSE06 missed the measured gap by 0.3 eV on average, and was up to about 1 eV too narrow in ionic ones.", "Coordinates of k are in the reciprocal axes of the conventional cell.", "The remaining notes are on the crystal's structure and ground state.", "The gap in r²SCAN+rVV10 is typically 20 to 30% too narrow, by our tests.", "With spin–orbit coupling a gap in r²SCAN+rVV10 is usually too narrow, so it needn't be nearer the real one than the gap without."], "caution": "Some of these results are doubtful; see the notes after them.", "structure": {"cell": {"a": 20.774, "b": 4.76, "c": 9.539, "beta": 103.43}, "sites": [["Ba", "2a", 0, 0, 0], ["Ba", "4i", 0.3341, 0, 0.6678], ["Sr", "2c", 0, 0, 0.5], ["Ca", "4i", 0.3321, 0, 0.165], ["Te", "4i", 0.1645, 0, 0.5994], ["Te", "4i", 0.1722, 0, 0.0693], ["Te", "4i", 0.4934, 0, 0.2552]], "relaxed_in": "r²SCAN+rVV10", "starting_structure": "a calculated one from the Alexandria database"}, "values": {"refractive_index_at_long_wavelengths": 2.38, "electronic_permittivity": 5.65, "refractive_index_at_589_nm": 2.58, "refractive_index_at_589_nm_by_polarisation": {"along b": 2.57, "at 49° from a": 2.57, "at 36° from c": 2.6}, "birefringence_at_long_wavelengths": 0.013, "birefringence_at_589_nm": 0.024, "abbe_number": null, "onset_of_direct_absorption_at_1_per_μm_eV": 2.87, "onset_above_band_gap_eV": 0.66, "onset_of_direct_absorption_at_10_per_μm_eV": 3.02, "direct_absorption_at_589_nm_per_μm": 0, "efficiency_of_an_ideal_solar_cell_0.5_μm_thick_by_direct_absorption_percent": 4.7}, "ground_state": {"method": "r²SCAN+rVV10", "program": "dft", "energy_above_hull_meV_per_atom": 23, "magnetic_order": "none"}, "notes_on_the_results": {"notes": ["Every transition is moved up by 0.39 eV, which makes the least direct gap 2.39 eV, as in HSE06. The band gap in HSE06 is 2.21 eV, and without phonons nothing is absorbed between the two.", "The transition across r²SCAN+rVV10's least direct gap, at a point near k = (0.44, 0, 0), is forbidden or nearly so: its Kane energy 2|p|²/m is under 0.01 eV. The first transition at that point whose mean Kane energy is 1 eV or more lies 0.54 eV higher.", "Direct absorption that is under 1 per μm, but can still matter in a thick piece, begins at the least direct gap of 2.39 eV.", "The polarisations' onsets lie close together: their spread, from where one reaches 1 per μm to where all do, is 0.03 eV.", "Up to 9 eV, the mean ε₂, smoothed, has a peak of 9.5 at 5.8 eV.", "The mean index rises by 0.2107 from 656 to 486 nm, for an Abbe number of 7.5, which doesn't count, since the crystal absorbs at or near those wavelengths.", "Sunlight (AM1.5G) offers 10.4 mA/cm² above the band gap of 2.21 eV, of which a film 500 nm thick on a mirror, with no reflection at its front, absorbs 2.7 by direct transitions. With only the radiative loss of a perfect absorber with that gap, a film's efficiency would be 4.7%.", "Spin–orbit coupling, which is left out, narrows the least direct gap by 0.27 eV, and may move the onsets by as much."]}, "run_times": {"this_property": ["HSE06 single point with band energies (12 atoms, 30 k-points, bands at 4 k-points): 44 s on 32 vCPUs (AMD EPYC).", "r²SCAN+rVV10 single point with independent-particle optics, 2 runs (12 atoms, 36 k-points): 51 s (1 k-point for the optics, 56 empty bands) and 25 min (108 empty bands) on 4 vCPUs (AMD EPYC).", "Together these used 2.1 vCPU-hours."]}}